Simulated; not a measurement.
{"formula": "LaTeF", "space_group": "P6_3/mmc", "property": "large polarons", "method": {"name": "r²SCAN, by Fröhlich's model and Feynman's solution of it, from the band masses, the Born charges and the vibrations at Γ", "program": "dft", "known_error": "In our tests on six simple semiconductors and halides, the electrons' coupling lay within 20% of the value that follows from measurements in five (listed by Devreese, arXiv:cond-mat/0004497) and was half of it in CuCl (whose measured phonon we took from memory), and holes, edges of d or f bands and compounds of Pb, Bi or Po weren't tested."}, "notes": ["Spin–orbit coupling is left out. Where an edge is made of the levels of Te, other than s levels, it can change that carrier's mass severalfold, and the other values change with the mass.", "Masses are in electron masses, at the polar phonons' energy from each band edge, and α is the Fröhlich coupling. The model leaves out short-range forces, which can trap a carrier whatever its α.", "The remaining notes are on the crystal's structure and ground state.", "The gap in r²SCAN is typically 20 to 30% too narrow, by our tests.", "With spin–orbit coupling a gap in r²SCAN is usually too narrow, so it needn't be nearer the real one than the gap without."], "caution": "Some of these results are doubtful; see the notes after them.", "structure": {"cell": {"a": 4.312, "c": 9.073}, "sites": [["La", "2c", "1/3", "2/3", 0.25], ["Te", "2a", 0, 0, 0], ["F", "2d", "1/3", "2/3", 0.75]], "relaxed_in": "r²SCAN", "starting_structure": "a calculated one, made by putting other elements into a structure from the Materials Project or the Crystallography Open Database and relaxing it with the learned potential PET-OMat"}, "values": {"electron_frohlich_coupling": 1.18, "electron_polaron_binding_meV": 33, "electron_polaron_mass_m_e": 0.43, "hole_frohlich_coupling": 1.71, "hole_polaron_binding_meV": 48, "hole_polaron_mass_m_e": 1.3, "mean_longitudinal_polar_phonon_meV": 27}, "ground_state": {"method": "r²SCAN", "program": "dft", "energy_above_hull_meV_per_atom": 9, "magnetic_order": "none"}, "notes_on_the_results": {"notes": ["ε∞ is 7.09 and ε₀ is 19.1, and 1/ε∞ − 1/ε₀, as a mean over directions, is 0.0886. The longitudinal polar modes that screen most lie between 17 and 38 meV.", "Electrons, at Γ: the conductivity mass is 0.35, and α uses ⟨√m⟩² = 0.35. Summed over the polar modes, α is 1.18, and with a mean phonon of 27 meV the length √(ħ/2mω) is 20.0 Å. The polaron is bound by 32.8 meV, and its mass is 0.43.", "Holes, at Γ: the conductivity mass is 0.90, and α uses ⟨√m⟩² = 0.73, over 2 bands. Summed over the polar modes, α is 1.71, and with a mean phonon of 27 meV the length √(ħ/2mω) is 13.9 Å. The polaron is bound by 47.6 meV, and its mass is 1.3. The bands' mixing, which is left out, would make the polaron heavier. By direction and band, the masses run from about 0.20 to 1.5 or more, so one mass stands for them only roughly.", "With so narrow a calculated gap, ε∞ and a light band's mass can be far off, and the polarons' values with them.", "The remaining notes are on the crystal's structure and ground state.", "The crystal lies 9 meV per atom above another structure of this formula, one from OQMD in space group P-6m2."]}, "run_times": {"this_property": ["r²SCAN DFPT Γ-point phonons, permittivity and Born charges with their ground state (6 atoms, 196 k-points, further k-points of its own for the field's response): 26 s on 16 vCPUs (AMD EPYC).", "r²SCAN single point with band energies (6 atoms, 81 k-points, bands at 42 k-points): 8 s on 4 vCPUs (AMD EPYC).", "Together these used 7.5 vCPU-minutes."]}}